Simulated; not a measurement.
{"formula": "CaMn(PO4)2", "space_group": "C2/m", "property": "refractive index and optical absorption", "method": {"name": "r²SCAN+U by independent particles, moved to HSE06's gap, without excitons, local fields, phonons or spin–orbit coupling", "program": "dft", "known_error": "We have no test on magnets, and in our tests on 54 other crystals with direct gaps over 1.2 eV, it missed the refractive index measured below the gap by 3% on average."}, "notes": ["In a magnet one shift for all transitions is crude, and those within an ion's own shell, which colour many such crystals, are missing.", "The onsets share the error of HSE06's gap. In our tests on 44 magnetic insulators of 3d metals, HSE06 missed the measured gap, mostly an edge of absorption, by 0.7 eV on average, and was usually too wide.", "The remaining notes are on the crystal's structure and ground state.", "In our tests on oxides, the gap in r²SCAN with a U missed measured ones by 0.5 eV on average, and was about as often too wide as too narrow.", "r²SCAN+U can choose the wrong magnetic order, or give one to a crystal that really has none."], "values": {"refractive_index_at_long_wavelengths": 1.93, "electronic_permittivity": 3.71, "refractive_index_at_589_nm": 2.01, "refractive_index_at_589_nm_by_polarisation": {"at 34° from a": 1.95, "at 5° from b": 2.02, "at 32° from c": 2.04}, "birefringence_at_long_wavelengths": 0.062, "birefringence_at_589_nm": 0.09, "abbe_number": 13, "onset_of_direct_absorption_at_1_per_μm_eV": 3.21, "onset_above_band_gap_eV": 0.12, "onset_of_direct_absorption_at_10_per_μm_eV": 3.53, "direct_absorption_at_589_nm_per_μm": 0, "efficiency_of_an_ideal_solar_cell_0.5_μm_thick_by_direct_absorption_percent": 2.8}, "structure": {"cell": {"a": 7.771, "b": 5.142, "c": 6.946, "beta": 92.45}, "sites": [["Ca", "2a", 0, 0, 0], ["Mn", "2c", 0, 0, 0.5], ["P", "4i", 0.3637, 0, 0.7163], ["O", "4i", 0.2356, 0, 0.5435], ["O", "4i", 0.2932, 0, 0.9141], ["O", "8j", 0.0201, 0.2528, 0.3003]], "relaxed_in": "r²SCAN+U (U = 1.7 eV on Mn)", "starting_structure": "a calculated one from the Open Quantum Materials Database"}, "ground_state": {"method": "r²SCAN+U", "program": "dft", "energy_above_hull_meV_per_atom": 0, "magnetic_order": "antiferromagnetic"}, "notes_on_the_results": {"notes": ["Every transition is moved up by 1.17 eV, which makes the least direct gap 3.11 eV, as in HSE06. That is also its band gap, to within 0.02 eV.", "The transition across r²SCAN+U's least direct gap is forbidden or nearly so: its Kane energy 2|p|²/m is under 0.01 eV. No transition at that point up to 3.0 eV higher has a mean Kane energy of 1 eV.", "Some polarisation reaches 1 per μm at 3.17 eV, and at 3.74 eV all of them do, a spread of 0.57 eV. The first polarisation lies at 27° from c and the last at 30° from a, 90° apart.", "Up to 10 eV, the mean ε₂, smoothed, has 5 peaks, of which the lowest in energy and the most prominent are 3.4 at 4.5 eV, 3.9 at 5.2 eV, 2.5 at 6.1 eV and 1.7 at 9.6 eV.", "Sunlight (AM1.5G) offers 1.4 mA/cm² above the band gap of 3.09 eV, of which a film 500 nm thick on a mirror, with no reflection at its front, absorbs 1.1. With only the radiative loss of a perfect absorber with that gap, a film's efficiency would be 2.8%."]}, "run_times": {"this_property": ["HSE06 single point with band energies (24 atoms, 32 k-points, bands at 2 k-points, spin-polarised): 52 s on 16 vCPUs (AMD EPYC).", "r²SCAN+U single point with independent-particle optics, 2 runs (24 atoms, 144 k-points, spin-polarised): 36 s (1 k-point for the optics, 53 empty bands) and 20 min (84 empty bands) on 16 vCPUs (AMD EPYC).", "Together these used 5.7 vCPU-hours."]}}